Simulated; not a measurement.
{"formula": "Cs2Sb", "space_group": "Pnma", "property": "relaxed structure and ground state", "method": {"name": "r²SCAN0", "program": "dft", "in_general": "The crystal is relaxed with density functional theory in a plane-wave PAW code, using r²SCAN0, a hybrid of r²SCAN with a quarter of exact exchange, with spin. DFT starts from a learned potential's guess (PET-MAD or PET-OMat) where that lies near the starting structure, and from the starting structure too where the guess goes far. A few collinear magnetic orders are tried wherever a moment survives, and the relaxation keeps the starting symmetry unless such an order lowers it. All this is at 0 K, for perfectly ordered crystals, without zero-point energy, spin–orbit coupling, a Hubbard U or long-range dispersion forces. Here r²SCAN relaxes each crystal first and searches its magnetic orders. r²SCAN0 then relaxes it again on a coarser k-mesh, and its energy is corrected to the usual mesh by the change that r²SCAN shows between the two. In HSE06, where we tested it, that leaves an error of about 2 meV per atom in an insulator, and up to 20 in a metal. Where both functionals give a crystal no moments and a gap of over 0.15 eV, and r²SCAN shows that the coarser mesh displaces its structure, that is corrected in the same way.", "caveats": ["Here k is in the reciprocal axes of the conventional cell. r²SCAN0 is meant for wide gaps. In our tests, those that it put under 5 eV were 0.8 eV too wide on average."]}, "values": {"volume_Å3_per_atom": 48.97, "density_g_per_cm3": 4.38, "formation_energy_eV_per_atom": -0.616, "band_gap_eV": 1.53, "least_direct_gap_eV": 1.59, "magnetic_order": "none"}, "structure": {"cell": {"a": 16.342, "b": 6.435, "c": 11.176}, "sites": [["Cs", "4c", 0.0146, 0.25, 0.1614], ["Cs", "4c", 0.2115, 0.25, 0.8974], ["Cs", "4c", 0.26, 0.25, 0.231], ["Cs", "4c", 0.4435, 0.25, 0.9086], ["Sb", "4c", 0.1662, 0.25, 0.5542], ["Sb", "4c", 0.3428, 0.25, 0.5822]], "relaxed_in": "r²SCAN0", "starting_structure": "a measured one from the Crystallography Open Database", "before_relaxation": {"space_group": "Pnma", "cell": {"a": 15.985, "b": 6.319, "c": 10.995}, "sites": [["Cs", "4c", 0.0065, 0.25, 0.1743], ["Cs", "4c", 0.2044, 0.25, 0.9059], ["Cs", "4c", 0.2561, 0.25, 0.2398], ["Cs", "4c", 0.4393, 0.25, 0.9136], ["Sb", "4c", 0.1618, 0.25, 0.5629], ["Sb", "4c", 0.3436, 0.25, 0.5916]]}}, "measured": ["Measured at an unlisted temperature: a = 15.985 Å, b = 6.319 Å and c = 10.995 Å (Hirschle and Röhr, Zeitschrift für anorganische und allgemeine Chemie 626, 1992, 2000; COD 1526333). The relaxed volume is 5.8% larger. In the measured cell, the relaxed fractional coordinates put every atom within 0.20 Å of its measured place."], "notes_on_the_results": {"notes": ["Relaxed Cs₂Sb: space group Pnma, 24 atoms in the primitive cell, 48.97 Å³ per atom, 4.38 g/cm³", "Neighbours: Cs1 has 3 Sb (1 at 3.91 and 2 at 4.07 Å) and 10 Cs at 4.08 to 4.94 Å. Cs2 has 7 Cs (4 at 3.75 to 3.81, 1 at 4.36 and 2 at 4.94 Å) and 6 Sb at 3.91 to 4.17 Å. Cs3 has 6 Cs at 3.75 to 4.69 Å and 6 Sb at 3.92 to 4.15 Å. Cs4 has 4 Sb (1 at 3.66, 1 at 4.00 and 2 at 4.03 Å) and 9 Cs at 3.79 to 5.03 Å. Sb1 has 1 Sb at 2.90 Å and 9 Cs at 3.66 to 4.17 Å. Sb2 has 1 Sb at 2.90 Å and 10 Cs at 3.91 to 4.15 Å.", "DFT ends in this structure both from the starting structure and from a learned potential's guess. Those two relaxations were in r²SCAN, from whose result r²SCAN0 went on.", "Formation energy: −0.616 eV per atom, from bcc Cs (space group Im-3m) and rhombohedral Sb (space group R-3m).", "Magnetism: no moments.", "r²SCAN had relaxed the crystal to 49.53 Å³ per atom.", "Band gap (r²SCAN0): 1.53 eV, indirect, from a point near k = (0.34, 0.26, 0) to Γ. At their nearest, the two edges' k-points lie 0.29 Å⁻¹ apart. The least direct gap is 1.59 eV, at Γ. On this structure r²SCAN's gap is 0.54 eV, and its least direct gap is 0.60 eV. Here k is in the reciprocal axes of the conventional cell. r²SCAN0 is meant for wide gaps. In our tests, those that it put under 5 eV were 0.8 eV too wide on average."]}, "run_times": {"this_calculation": ["r²SCAN single point, 3 runs (24 atoms): from 16 s (8 k-points) to 45 s (8 k-points, spin-polarised) on 4 vCPUs (AMD EPYC), summing to 1.7 min.", "r²SCAN single point (24 atoms, 48 k-points): 16 s on 16 vCPUs (AMD EPYC).", "r²SCAN relaxation, 3 runs (24 atoms): from 18 s (36 k-points, 2 steps) to 59 s (12 k-points, 5 steps) on 16 vCPUs, summing to 2.1 min.", "r²SCAN0 relaxation (24 atoms, 8 k-points, 5 steps): 2.7 min on 32 vCPUs (AMD EPYC).", "r²SCAN single point with band energies, 3 runs (24 atoms, 24 k-points): from 16 s (bands at 20 k-points) to 27 s (bands at 55 k-points) on 16 vCPUs (AMD EPYC), summing to 62 s.", "r²SCAN0 single point (24 atoms, 4 k-points): 26 s on 32 vCPUs (AMD EPYC).", "r²SCAN0 single point with band energies (24 atoms, 4 k-points, bands at 2 k-points): 41 s on 32 vCPUs (AMD EPYC).", "Together these used 3.1 vCPU-hours."]}}